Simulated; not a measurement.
{"formula": "C4H4Li2O6", "space_group": "Cc", "property": "orbital make-up of the electronic states", "method": {"name": "r²SCAN+rVV10, with Löwdin's projections of the states", "program": "our DFT code", "known_error": "In our tests on 61 crystals, our DFT code and VASP agreed within 0.05 eV on a centre and 1 point on a share nine times in ten, but another choice of orbitals often changes a share by 10 to 60% of itself, and typically moves a centre by 0.1 eV, or by 0.3 for an early metal's d and 0.7 for a metal's p."}, "notes": ["Our DFT code projects the states on free atoms' orbitals, made orthogonal by Löwdin's method, and our own script averages over energy, so counts and shares are approximate.", "A shell's centre is the mean energy of the middle 80% of its filled states, over all its element's atoms, and its marks are the means around their 10% and 90% points. Its count includes its share of the bonds, so a formally empty shell has one too.", "What a shell has below the lowest energy that is counted, as in the 2s bands of N, O and F, is left out, so its count can be short.", "Energies are from the valence-band top, and states are counted down to −12 eV. A shell may have gaps between its marks, so its centre is a mean and needn't be a level. Weight in a distant band can pull a mark far out, and the centre too.", "The shares of the highest filled and the lowest empty state are means over any states that are degenerate with them. Those within 0.3 eV can differ, since a flatter band nearby can outweigh that state.", "The rest of the states lies in shells that aren't named, such as most elements' outer s, or in no orbital, as between the atoms. Most metals' empty p shells aren't projected on, so their neighbours' counts and shares take in part of that weight.", "The remaining notes are on the crystal's structure and ground state.", "The gap in r²SCAN+rVV10 is typically 20 to 30% too narrow, by our tests."], "structure": {"cell": {"a": 9.644, "b": 5.346, "c": 11.136, "beta": 93.75}, "sites": [["Li", "4a", 0, 0.0352, 0], ["Li", "4a", 0.2178, 0.4008, 0.1416], ["H", "4a", 0.1855, 0.084, 0.7068], ["H", "4a", 0.2454, 0.278, 0.4254], ["H", "4a", 0.3162, 0.1074, 0.9201], ["H", "4a", 0.4119, 0.1742, 0.724], ["C", "4a", 0.0331, 0.4762, 0.4408], ["C", "4a", 0.379, 0.0145, 0.2484], ["C", "4a", 0.3874, 0.0341, 0.3875], ["C", "4a", 0.4773, 0.2034, 0.1978], ["O", "4a", 0.0771, 0.2564, 0.4284], ["O", "4a", 0.1003, 0.3506, 0.9946], ["O", "4a", 0.1056, 0.341, 0.7152], ["O", "4a", 0.2436, 0.0694, 0.2016], ["O", "4a", 0.3484, 0.2757, 0.4234], ["O", "4a", 0.4257, 0.392, 0.1439]], "relaxed_in": "r²SCAN+rVV10", "starting_structure": "a measured one from the Crystallography Open Database"}, "values": {"filled_shells": {"H 1s": {"electrons_per_atom": 0.5, "centre_eV": -5.68, "lower_mark_eV": -9.5, "upper_mark_eV": -1.5}, "C 2p": {"electrons_per_atom": 2.2, "centre_eV": -5.57, "lower_mark_eV": -9.2, "upper_mark_eV": -1.4}, "O 2p": {"electrons_per_atom": 4.8, "centre_eV": -3.19, "lower_mark_eV": -7.3, "upper_mark_eV": -0.6}}, "shares_within_0.3_eV_of_the_valence_band_top_percent": {"O 2p": 75, "C 2p": 19, "H 1s": 3, "the rest": 3}, "shares_within_0.3_eV_of_the_conduction_band_bottom_percent": {"C 2p": 53, "O 2p": 35, "H 1s": 4, "the rest": 8}, "shares_of_the_highest_filled_state_percent": {"O 2p": 75, "C 2p": 20, "H 1s": 2, "the rest": 3}, "shares_of_the_lowest_empty_state_percent": {"C 2p": 53, "O 2p": 34, "H 1s": 5, "the rest": 8}}, "ground_state": {"method": "r²SCAN+rVV10", "program": "our DFT code", "energy_above_hull_meV_per_atom": 128, "magnetic_order": "none"}, "run_times": {"this_property": ["Our DFT code, r²SCAN+rVV10 single point with density of states (32 atoms, 108 k-points, 720-point k-mesh for the density of states): 66 s on 16 vCPUs (AMD EPYC)."]}}